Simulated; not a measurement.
{"formula": "Zr6As2O", "space_group": "C2/m", "property": "relaxed structure and formation energy", "method": {"name": "r²SCAN", "program": "dft", "known_error": "On compounds other than oxides and halides in our tests, it missed measured formation enthalpies by 0.06 eV per atom and volumes by 1.6% on average. Its competing phases and elements may have used any of our builds. Put on one zero, their energies agreed within 0.13 meV per atom in nine of ten, but about one magnetic run in fifty ended in another state."}, "notes": ["A learned potential took the relaxation's first steps, and DFT finished it. No distortion of lower symmetry was looked for, except any that an order of spins or orbitals brings, so the crystal may be unstable against one.", "The hull is built from a list of measured and predicted phases of these elements, in the same method. Most of those were relaxed by a learned potential and then loosely by DFT, which in a few left the potential's cell as it was.", "In our tests the cohesive energies of 22 transition metals missed by 0.4 eV per atom on average, and a compound carries its elements' errors in proportion.", "The states at the Fermi level are averaged over about 0.1 eV.", "A label such as Zr1 counts that element's sites, in the structure's order.", "The formation energy is relative to ω-Zr (lower in r²SCAN than its usual form), black As (not its usual form) and O₂ molecules.", "Our list of phases has no other structure of this formula, so none was compared."], "values": {"formation_energy_eV_per_atom": -1.328, "energy_above_hull_meV_per_atom": 38, "cohesive_energy_eV_per_atom": 6.07, "band_gap_eV": 0.0, "states_at_fermi_level_per_eV_per_atom": 0.54, "unenhanced_sommerfeld_coefficient_mJ_per_K2_per_mol_of_atoms": 1.27, "density_g_per_cm3": 7.11, "volume_Å3_per_atom": 18.52, "magnetic_order": "none", "dimensions_of_bonding": 3, "is_polar": false, "nearest_neighbours_Å": {"Zr–O": 2.27, "Zr–As": 2.74}, "neighbours": {"Zr1": "1 O at 2.27 Å, 3 As (2 at 2.81 and 1 at 3.25 Å) and 12 Zr at 3.19 to 3.74 Å", "Zr2": "3 As (2 at 2.74 and 1 at 2.86 Å) and 11 Zr at 3.14 to 3.74 Å", "Zr3": "2 O at 2.34 Å (101° apart), 3 As (2 at 2.76 and 1 at 2.88 Å) and 11 Zr at 2.97 to 3.73 Å", "As": "9 Zr (8 at 2.74 to 2.88 and 1 at 3.25 Å)", "O": "6 Zr (2 at 2.27 and 4 at 2.34 Å) [OZr₆ octahedron, angles 79 to 101°]"}, "lowest_mixture_of_other_formulas": [{"formula": "Zr3As", "space_group": "P4_2/n", "share_of_atoms": 0.533, "formation_energy_eV_per_atom": -0.834, "structure_is_from": "the Materials Project"}, {"formula": "Zr7As4", "space_group": "C2/m", "share_of_atoms": 0.244, "formation_energy_eV_per_atom": -1.126, "structure_is_from": "the Materials Project"}, {"formula": "ZrO", "space_group": "P-62m", "share_of_atoms": 0.222, "formation_energy_eV_per_atom": -2.905, "structure_is_by_analogy": true}], "energy_above_that_mixture_meV_per_atom": 38}, "structure": {"cell": {"a": 10.818, "b": 3.603, "c": 8.558, "beta": 92.08}, "sites": [["Zr", "4i", 0.0571, 0, 0.7471], ["Zr", "4i", 0.3624, 0, 0.5545], ["Zr", "4i", 0.3657, 0, 0.9565], ["As", "4i", 0.2434, 0, 0.2504], ["O", "2a", 0, 0, 0]], "relaxed_in": "r²SCAN", "before_relaxation": {"source": "a calculated one, made by putting other elements into a structure from the Materials Project or the Crystallography Open Database and relaxing it with the learned potential PET-OMat", "space_group": "C2/m", "cell": {"a": 10.847, "b": 3.594, "c": 8.614, "beta": 91.11}, "sites": [["Zr", "4i", 0.0574, 0, 0.749], ["Zr", "4i", 0.363, 0, 0.5498], ["Zr", "4i", 0.3653, 0, 0.9536], ["As", "4i", 0.2432, 0, 0.2507], ["O", "2a", 0, 0, 0]]}}, "notes_on_the_results": {"notes": ["Through its 3 As and 1 O, Zr1 shares edges with 6 Zr, and corners with 17 Zr (Zr–As/O–Zr 64 to 180°). Through its 3 As, Zr2 shares edges with 4 Zr, and corners with 16 Zr (Zr–As–Zr 64 to 139°). Through its 3 As and 2 O, Zr3 shares edges with 11 Zr, and corners with 12 Zr (Zr–O/As–Zr 120 to 180°).", "No lower state came from starting with parallel or opposed spins."]}, "run_times": {"relaxation_and_ground_state": ["r²SCAN single point, 6 runs (9 atoms): from 11 s (192 k-points, light settings) to 32 s (192 k-points, spin-polarised, light settings) on 4 vCPUs, summing to 2.1 min.", "r²SCAN single point, 5 runs: from 9 s (9 atoms, 576 k-points) to 20 s (18 atoms, 96 k-points, spin-polarised, light settings) on 16 vCPUs (AMD EPYC), summing to 74 s.", "r²SCAN relaxation, 2 runs (9 atoms): 13 s (240 k-points, 7 steps) and 17 s (576 k-points, 4 steps) on 16 vCPUs (AMD EPYC).", "r²SCAN single point with band energies (9 atoms, 288 k-points, bands at 353 k-points): 12 s on 16 vCPUs (AMD EPYC).", "Together these used 39 vCPU-minutes."]}}